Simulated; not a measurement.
{"material": "Fm-3m TiN(100) on Pm-3m Sc₃InN(100)", "family": "joints between two conductors", "design": {"substrate": "Sc3InN", "film": "TiN", "fit": 1}, "method": "One abrupt interface between two stoichiometric slabs in vacuum, at 0 K, with the film strained to the substrate. Each crystal was relaxed beforehand in r²SCAN+rVV10 in VASP. The learned potential PET-MAD ranked its faces and endings, and with D3 chose the arrangement, and but for a ferromagnet set the film's thinning and inner displacements and each slab's far face, which DFT holds as they are. r²SCAN+rVV10 in our DFT code (PAW, 480 eV, dipole correction) relaxed up to 6 Å on each side of the interface, and the same atoms of each slab alone, for up to three pairs of endings. The values are those of the pair with the highest work of separation less what its two cuts cost in the potential.", "check_against_measurements": {"summary": "The works were compared with published values for 30 pairs. The 6 pairs of solid elements, whose values rest on estimated surface energies, were 0.27 J/m² off (root mean square), but the 24 of a metal on a carbide, nitride or boride, mostly measured as liquid drops and then raised by 28% (the median by which the solid metals' calculated surface energies exceed their liquids' measured surface tensions), were 1.3 J/m² too high on average, and their differences hardly beat predicting none (1.15 against 1.26 J/m²). The work functions of 41 faces, nearly all of elements, were 0.31 eV off, and 0.11 eV too low on average. Works between other compounds, and the distance, are unchecked. About a fifth of the library was added after this comparison: most of its magnets, ordered alloys and semimetals, every crystal of over 24 atoms, and those with Pr, Nd or a noble gas.", "properties": {"work of separation": {"bar": "missed, with an error in a change of 1.18 J/m², against a bar of 0.45 and 1.44 for predicting no change", "least_change_taken_as_resolved": "1.45 J/m²"}, "contact potential": {"bar": "missed, with an error in a change of 0.41 eV, against a bar of 0.30 and 0.82 for predicting no change", "least_change_taken_as_resolved": "0.45 eV"}}}, "known_limit": "Where a line on other endings gives only their values, their warnings weren't printed. Such an ending may have a field, charge in its bands, next to no gap or rearranged atoms, as about half of those in a test of junctions did.", "warnings": ["Nothing tests whether the two crystals would react, or whether this interface could be grown. Other faces, endings or oxygen contents can give very different values."], "caution": "Some of these results are doubtful; see the notes after them.", "substrate": {"formula": "Sc3InN", "space_group": "Pm-3m", "lattice_lengths_A": [4.453, 4.453, 4.453], "face": "(100)", "cells_in_the_ending": 1, "outer_planes_before_relaxing": "Sc₂N, ScIn at 2.2 Å", "bare_work_function_eV": 3.38}, "film": {"formula": "TiN", "space_group": "Fm-3m", "lattice_lengths_A": [4.233, 4.233, 4.233], "face": "(100)", "cells_in_the_ending": 1, "outer_planes_before_relaxing": "TiN, TiN at 2.1 Å", "bare_work_function_eV": 2.8}, "fit": "9 cells of TiN(100) on 4 of Sc₃InN(100), with [01-1] along [010], in 79.3 Å² and 168 atoms; the film is strained by −0.8% and −0.8% in the plane and +0.5% along its normal", "values": {"work_of_separation_J_per_m2": 1.51, "shortest_distance_across_A": 2.32, "contact_potential_eV": -0.58}, "standard_errors": {"work_of_separation_J_per_m2": 0.06, "contact_potential_eV": 0.12}, "definitions": {"work_of_separation_J_per_m2": "The energy to part the interface into two relaxed slabs, with the film still strained.", "shortest_distance_across_A": "The shortest distance between an atom of the substrate and one of the film.", "contact_potential_eV": "The film's work function less the substrate's, on the bare faces that join.", "standard_errors": "Rough allowances for tied endings, a field in a slab or charge in r²SCAN's bands. They aren't statistical, and leave out the method's own error."}, "search": ["the learned potential PET-MAD, with D3's dispersion, relaxed 32 placings of 2 pairs of endings, and has a work of separation of 1.57 J/m² for this one", "Sc₃InN ends, before relaxing and in one cell of its face, in Sc₂N, ScIn at 2.2 Å", "TiN ends, before relaxing and in one cell of its face, in TiN, TiN at 2.1 Å"], "other_endings": ["in the same DFT with Sc₃InN ending in ScIn, Sc₂N at 2.2 Å, which ranks 0.12 J/m² behind: contact potential −0.81 eV and work of separation 1.39 J/m²", "another pair of endings ties with the first, in this ranking or in the potential's alone, so its values could have come first"], "bonding": "shortest distance across 2.32 Å (N–Sc, the film's atom first); contacts within 1.17 times their covalent radii and 0.7 Å of both atoms' shortest: N–Sc 10.1 per nm² at 2.32–2.54 Å, Ti–Sc 20.2 per nm² at 2.84–3.35 Å", "structure": {"cell_A": [[8.906, 0.0, 0.0], [0.0, 8.906, 0.0], [0.0, 0.0, 38.4]], "symbols": "Sc In Sc Sc N Sc In Sc Sc N Sc In Sc Sc N Sc In Sc Sc N Sc In Sc Sc N Sc In Sc Sc N Sc In Sc Sc N Sc In Sc Sc N Sc In Sc Sc N Sc In Sc Sc N Sc In Sc Sc N Sc In Sc Sc N Ti N Ti N Ti N Ti N Ti N Ti N Ti N Ti N Ti N Ti N Ti N Ti N Ti N Ti N Ti N Ti N Ti N Ti N Ti N Ti N Ti N Ti N Ti N Ti N Ti N Ti N Ti N Ti N Ti N Ti N Ti N Ti N Ti N Ti N Ti N Ti N Ti N Ti N Ti N Ti N Ti N Ti N Ti N Ti N Ti N Ti N Ti N Ti N Ti N Ti N Ti N Ti N Ti N Ti N", "substrate_atoms": 60, "positions_from_the_learned_potential_A": [[2.23, 2.23, 7.05], [8.9, 8.9, 7.14], [0.0, 2.22, 9.22], [2.23, 8.9, 9.22], [2.23, 2.22, 9.24], [2.23, 2.23, 11.45], [0.0, 8.9, 11.48], [0.0, 2.23, 13.67], [2.23, 0.0, 13.67], [2.23, 2.23, 13.67], [2.15, 2.26, 15.91], [0.0, 0.0, 15.88], [0.0, 1.87, 18.35], [2.47, 8.9, 18.23], [2.19, 2.26, 18.01], [2.23, 6.68, 7.05], [8.9, 4.45, 7.14], [0.0, 6.68, 9.22], [2.23, 4.45, 9.22], [2.23, 6.68, 9.24], [2.23, 6.68, 11.45], [0.0, 4.45, 11.48], [0.0, 6.68, 13.67], [2.23, 4.45, 13.67], [2.23, 6.68, 13.67], [2.15, 6.65, 15.91], [8.91, 4.45, 15.95], [8.9, 7.04, 18.35], [2.42, 4.46, 18.33], [2.2, 6.65, 18.01], [6.68, 2.23, 7.05], [4.45, 8.9, 7.14], [4.45, 2.22, 9.22], [6.68, 8.9, 9.22], [6.68, 2.22, 9.24], [6.68, 2.23, 11.45], [4.45, 8.9, 11.48], [4.45, 2.23, 13.67], [6.68, 0.0, 13.67], [6.68, 2.23, 13.67], [6.76, 2.27, 15.92], [4.45, 0.0, 15.81], [4.45, 2.15, 18.04], [6.43, 0.01, 18.22], [6.71, 2.26, 18.01], [6.68, 6.68, 7.05], [4.45, 4.45, 7.14], [4.45, 6.68, 9.22], [6.68, 4.45, 9.22], [6.68, 6.68, 9.24], [6.68, 6.68, 11.45], [4.45, 4.45, 11.48], [4.45, 6.68, 13.67], [6.68, 4.45, 13.67], [6.68, 6.68, 13.67], [6.76, 6.65, 15.91], [4.45, 4.45, 15.88], [4.45, 6.75, 18.02], [6.48, 4.46, 18.33], [6.71, 6.65, 18.01], [8.9, 7.43, 31.15], [7.42, 0.01, 31.35], [7.42, 0.0, 29.15], [8.9, 7.43, 29.17], [8.9, 7.43, 27.06], [7.42, 0.01, 27.03], [7.41, 0.01, 24.92], [8.9, 7.42, 24.93], [8.9, 7.41, 22.78], [7.43, 0.0, 22.84], [7.46, 0.0, 20.83], [8.9, 7.39, 20.6], [2.97, 7.43, 31.15], [1.48, 0.01, 31.35], [1.48, 0.0, 29.15], [2.97, 7.43, 29.17], [2.96, 7.43, 27.06], [1.48, 0.01, 27.03], [1.48, 0.0, 24.92], [2.96, 7.42, 24.94], [2.97, 7.44, 22.82], [1.47, 0.0, 22.84], [1.44, 0.0, 20.84], [2.98, 7.45, 20.66], [5.94, 7.43, 31.15], [4.45, 0.01, 31.35], [4.45, 0.0, 29.15], [5.94, 7.43, 29.17], [5.93, 7.43, 27.06], [4.45, 0.01, 27.03], [4.45, 0.01, 24.92], [5.93, 7.43, 24.94], [5.92, 7.44, 22.82], [4.45, 0.0, 22.8], [4.45, 0.01, 20.74], [5.92, 7.45, 20.67], [8.9, 4.46, 31.15], [7.42, 5.94, 31.35], [7.42, 5.94, 29.15], [8.9, 4.46, 29.17], [8.9, 4.46, 27.06], [7.42, 5.94, 27.03], [7.42, 5.94, 24.91], [8.9, 4.46, 24.91], [8.9, 4.46, 22.74], [7.42, 5.94, 22.81], [7.38, 5.99, 20.79], [8.9, 4.46, 20.45], [2.97, 4.46, 31.15], [1.48, 5.94, 31.35], [1.48, 5.94, 29.15], [2.97, 4.46, 29.17], [2.96, 4.46, 27.06], [1.48, 5.94, 27.03], [1.48, 5.94, 24.91], [2.96, 4.46, 24.92], [2.94, 4.46, 22.77], [1.48, 5.94, 22.81], [1.52, 5.99, 20.79], [2.92, 4.46, 20.57], [5.94, 4.46, 31.15], [4.45, 5.94, 31.35], [4.45, 5.94, 29.15], [5.94, 4.46, 29.17], [5.93, 4.46, 27.06], [4.45, 5.94, 27.03], [4.45, 5.95, 24.91], [5.93, 4.46, 24.92], [5.95, 4.46, 22.77], [4.45, 5.93, 22.82], [4.45, 5.92, 20.82], [5.98, 4.46, 20.58], [8.9, 1.49, 31.15], [7.42, 2.98, 31.35], [7.42, 2.97, 29.15], [8.9, 1.49, 29.17], [8.9, 1.49, 27.06], [7.42, 2.97, 27.03], [7.42, 2.98, 24.9], [8.9, 1.49, 24.93], [8.9, 1.51, 22.78], [7.42, 2.97, 22.81], [7.37, 2.93, 20.79], [8.9, 1.53, 20.59], [2.97, 1.49, 31.15], [1.48, 2.98, 31.35], [1.48, 2.97, 29.15], [2.97, 1.49, 29.17], [2.96, 1.49, 27.06], [1.48, 2.97, 27.03], [1.48, 2.98, 24.9], [2.96, 1.49, 24.94], [2.97, 1.48, 22.82], [1.48, 2.97, 22.81], [1.52, 2.93, 20.79], [2.98, 1.47, 20.66], [5.94, 1.49, 31.15], [4.45, 2.98, 31.35], [4.45, 2.97, 29.15], [5.94, 1.49, 29.17], [5.93, 1.49, 27.06], [4.45, 2.97, 27.03], [4.45, 2.97, 24.92], [5.93, 1.49, 24.94], [5.92, 1.48, 22.82], [4.45, 2.98, 22.82], [4.45, 3.0, 20.82], [5.92, 1.47, 20.66]], "relaxed_positions_A": [[2.23, 2.23, 7.05], [8.9, 8.9, 7.14], [0.0, 2.22, 9.22], [2.23, 8.9, 9.22], [2.23, 2.22, 9.24], [2.23, 2.23, 11.45], [0.0, 8.9, 11.48], [0.0, 2.23, 13.67], [2.23, 0.0, 13.67], [2.23, 2.23, 13.67], [2.18, 2.27, 15.91], [0.0, -0.0, 15.93], [-0.0, 2.23, 18.33], [2.34, 8.91, 18.15], [2.21, 2.25, 18.02], [2.23, 6.68, 7.05], [8.9, 4.45, 7.14], [0.0, 6.68, 9.22], [2.23, 4.45, 9.22], [2.23, 6.68, 9.24], [2.23, 6.68, 11.45], [0.0, 4.45, 11.48], [0.0, 6.68, 13.67], [2.23, 4.45, 13.67], [2.23, 6.68, 13.67], [2.18, 6.64, 15.91], [8.91, 4.45, 15.84], [8.91, 6.7, 18.33], [2.25, 4.45, 18.34], [2.2, 6.65, 18.04], [6.68, 2.23, 7.05], [4.45, 8.9, 7.14], [4.45, 2.22, 9.22], [6.68, 8.9, 9.22], [6.68, 2.22, 9.24], [6.68, 2.23, 11.45], [4.45, 8.9, 11.48], [4.45, 2.23, 13.67], [6.68, 0.0, 13.67], [6.68, 2.23, 13.67], [6.72, 2.27, 15.91], [4.45, -0.0, 15.85], [4.45, 2.11, 18.15], [6.56, 0.0, 18.15], [6.7, 2.24, 18.01], [6.68, 6.68, 7.05], [4.45, 4.45, 7.14], [4.45, 6.68, 9.22], [6.68, 4.45, 9.22], [6.68, 6.68, 9.24], [6.68, 6.68, 11.45], [4.45, 4.45, 11.48], [4.45, 6.68, 13.67], [6.68, 4.45, 13.67], [6.68, 6.68, 13.67], [6.72, 6.64, 15.91], [4.45, 4.45, 15.93], [4.45, 6.81, 18.16], [6.66, 4.45, 18.34], [6.7, 6.65, 18.04], [8.91, 7.45, 31.14], [7.43, 0.03, 31.33], [7.42, 0.02, 29.13], [8.91, 7.45, 29.15], [8.91, 7.45, 27.04], [7.42, 0.03, 27.01], [7.42, 0.03, 24.9], [8.91, 7.45, 24.93], [8.91, 7.4, 22.8], [7.43, 0.03, 22.81], [7.5, 0.03, 20.84], [8.91, 7.37, 20.56], [2.97, 7.45, 31.14], [1.49, 0.03, 31.33], [1.48, 0.02, 29.13], [2.97, 7.45, 29.15], [2.97, 7.45, 27.04], [1.49, 0.03, 27.01], [1.49, 0.03, 24.9], [2.97, 7.45, 24.94], [2.97, 7.45, 22.83], [1.48, 0.03, 22.81], [1.41, 0.03, 20.84], [3.0, 7.48, 20.65], [5.94, 7.45, 31.14], [4.46, 0.03, 31.33], [4.45, 0.02, 29.13], [5.94, 7.45, 29.15], [5.94, 7.45, 27.04], [4.46, 0.03, 27.01], [4.45, 0.03, 24.92], [5.94, 7.45, 24.94], [5.94, 7.45, 22.83], [4.45, 0.03, 22.81], [4.45, 0.03, 20.74], [5.91, 7.48, 20.65], [8.91, 4.48, 31.14], [7.43, 5.96, 31.33], [7.42, 5.96, 29.13], [8.91, 4.48, 29.15], [8.91, 4.48, 27.04], [7.42, 5.96, 27.01], [7.43, 5.96, 24.9], [8.91, 4.48, 24.93], [8.91, 4.48, 22.91], [7.43, 5.96, 22.77], [7.3, 6.08, 20.73], [8.9, 4.37, 19.37], [2.97, 4.48, 31.14], [1.49, 5.96, 31.33], [1.48, 5.96, 29.13], [2.97, 4.48, 29.15], [2.97, 4.48, 27.04], [1.49, 5.96, 27.01], [1.48, 5.96, 24.9], [2.98, 4.48, 24.93], [2.92, 4.48, 22.81], [1.48, 5.96, 22.77], [1.61, 6.08, 20.73], [2.9, 4.48, 20.57], [5.94, 4.48, 31.14], [4.46, 5.96, 31.33], [4.45, 5.96, 29.13], [5.94, 4.48, 29.15], [5.94, 4.48, 27.04], [4.46, 5.96, 27.01], [4.45, 5.97, 24.9], [5.93, 4.48, 24.93], [5.98, 4.48, 22.81], [4.45, 5.96, 22.81], [4.45, 5.89, 20.84], [6.0, 4.48, 20.57], [8.91, 1.51, 31.14], [7.43, 3.0, 31.33], [7.42, 2.99, 29.13], [8.91, 1.51, 29.15], [8.91, 1.51, 27.04], [7.42, 2.99, 27.01], [7.43, 3.0, 24.9], [8.91, 1.51, 24.93], [8.91, 1.55, 22.81], [7.43, 3.0, 22.77], [7.34, 2.9, 20.74], [8.91, 1.56, 20.57], [2.97, 1.51, 31.14], [1.49, 3.0, 31.33], [1.48, 2.99, 29.13], [2.97, 1.51, 29.15], [2.97, 1.51, 27.04], [1.49, 2.99, 27.01], [1.48, 3.0, 24.89], [2.97, 1.51, 24.94], [2.97, 1.51, 22.83], [1.48, 3.0, 22.77], [1.57, 2.9, 20.74], [2.99, 1.49, 20.65], [5.94, 1.51, 31.14], [4.46, 3.0, 31.33], [4.45, 2.99, 29.13], [5.94, 1.51, 29.15], [5.94, 1.51, 27.04], [4.46, 2.99, 27.01], [4.45, 2.99, 24.9], [5.94, 1.51, 24.94], [5.94, 1.51, 22.83], [4.45, 3.0, 22.81], [4.45, 3.07, 20.83], [5.92, 1.49, 20.65]], "largest_force_eV_per_A": 0.068}, "notes_on_the_results": {"warnings": ["The interface has rearranged, moving an atom of N in TiN by 1.3 Å. The work includes that, and another search could end elsewhere."]}, "run_times": ["structure search with the learned potential PET-MAD and D3 (168 atoms): 267 s on 16 vCPUs (AMD EPYC).", "r²SCAN+rVV10 relaxation of a slab in our DFT code, 5 runs (60 to 168 atoms): 34 to 1,515 s each on 16 vCPUs (AMD EPYC, Intel Xeon).", "r²SCAN+rVV10 single point of a slab in our DFT code, 5 runs (60 to 168 atoms): 63 to 625 s each on 16 vCPUs (AMD EPYC, Intel Xeon)."]}